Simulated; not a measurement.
{"material": "amorphous SiO₂/largely crystalline HfO₂ with an oxide layer of W", "family": "dipole layers between amorphous silica and largely crystalline hafnia", "design": {"dopant": "W", "codopant": null, "share": 50}, "added_cations_1e14_per_cm2": {"W": 7.26}, "method": "Learned potentials made this structure. NEP89 quenched the two films, and PET-MAD relaxed them, and then, with every mass set to 25 u, melted the middle of the stack at 5000 K, held it at 3200 K for 4.5 ps, cooled it to 1400 K in 9 ps and then to 100 K, and relaxed it. r²SCAN at 500 eV (PAW, Γ point, dipole correction) then relaxed it for up to 12 steps, towards 0.12 eV/Å. Atoms tagged 0 stayed where the potentials put them, and those tagged 2 moved as one body. The undoped stacks' and crystalline oxides' values were calculated beforehand in the DFT code, with the same PAW files. A threshold shift is the vacuum step of a blank, which is the same stack with a layer of HfO₂, less this stack's.", "check_against_measurements": "This method missed its check: for six elements, differences between mean shifts were 0.32 V off, where 0.25 was allowed and predicting no change gives 0.44. That supports a large change's direction, and not its size. The other quantities are unchecked. No measured shift was compared for W.", "limits": "There is no silicon channel, gate metal or fixed charge, and the layer was put at the interface by hand. The potentials have no explicit long-range electrostatics. PET-MAD's energies favour large dipoles more than r²SCAN's do, so it probably exaggerates differences between layers. The slab's free faces can set its gap. The melt's height is fixed by an assumed volume for each oxide, which the added thickness mostly repeats.", "note": "This is one small glass. Its step scatters from glass to glass by 0.6 to 1.2 V, depending on the layer, so only the mean of many is a prediction. A state's shares are as the DFT code divides it among the atoms, and another division would give other shares.", "zero_of_the_shifts": "The blank only adds HfO₂ to HfO₂, which should shift nothing, yet its vacuum step lies 0.26 ± 0.05 V from that of the stack with no layer, for an unknown cause. So the zero of these shifts is unsure by about that much, and those from the blank were mostly more negative than the measured ones. This layer's mean shift is negative from the blank and positive from the stack with no layer, so the calculation doesn't show which way it moves a threshold.", "threshold_shift_of_all_cells_V": {"mean": -0.239, "standard_error": 0.08, "cells": 127, "mean_from_the_stack_with_no_layer": 0.022}, "r2SCAN": {"vacuum_step_hafnia_less_silica_eV": -1.011, "slab_gap_eV": 2.495, "highest_filled_state_shares": {"Si": 0.0, "O": 0.95, "Hf": 0.04, "W": 0.01}, "lowest_empty_state_shares": {"Si": 0.01, "O": 0.37, "Hf": 0.03, "W": 0.6}, "threshold_shift_V": -0.615, "largest_force_left_eV_per_angstrom": 0.117, "dopants": {"W": {"effective_coordination_number": 4.57, "oxygen_bond_angstrom": 1.834, "share_of_its_oxygens_on_Si": 0.09, "share_of_its_oxygens_on_Hf": 0.52}}, "Si_O_Si_bridges": 46, "oxygens_on_one_Si": 4, "O_O_bonds": 0}, "structure_from_the_learned_potentials": {"cell_angstrom": [10.5, 10.5, 31.0], "elements": "Si Si O O Si O O Si O Si Si Si O O O O Si Si O O O O Si O O O O O Si O Si O O O O O Si O Si O Si O O O O O O O O O Si O Si Si Si Si O Si O O O O O Si Si O O O O O O Si O O O O O O Hf O O O O O Hf O O Hf O Hf O O Hf O O O Hf Hf O Hf Hf O O Hf O O O O Hf Hf O Hf Hf Hf O O O O Hf O O O O O O O Hf O Hf Hf O O Hf O O O O Hf Hf Hf O Hf O O W O O O O W O O O O W O W W O O O O O O O O O W O O W O W O O O", "tags": "10011110111001011101001010100101101010011100011111101000111000010011101011221221211222222111112112122221121222212121111222111111212221212121112211111111111111111111111111111111", "positions_angstrom": [[7.964, 2.497, 11.29], [10.06, 7.42, 6.425], [2.42, 7.739, 7.563], [3.759, 8.247, 9.912], [9.601, 10.227, 13.197], [0.571, 3.465, 9.567], [6.097, 5.853, 9.999], [6.4, 3.985, 6.971], [3.697, 9.026, 12.479], [1.554, 1.356, 12.224], [6.626, 0.424, 12.556], [7.18, 6.887, 6.118], [9.618, 8.591, 7.476], [2.759, 0.912, 13.202], [2.889, 2.609, 8.487], [0.569, 9.388, 9.883], [0.31, 3.71, 11.151], [7.283, 4.8, 9.652], [6.654, 5.325, 6.028], [0.217, 5.265, 11.614], [2.307, 5.9, 5.767], [6.117, 7.909, 5.388], [4.975, 5.326, 11.073], [0.992, 3.598, 6.961], [4.1, 4.29, 10.172], [8.722, 7.001, 5.559], [9.629, 7.522, 10.849], [6.251, 1.048, 8.535], [8.091, 9.01, 7.841], [6.961, 3.484, 10.526], [3.432, 8.661, 8.413], [1.965, 0.745, 10.768], [1.555, 1.009, 18.229], [0.709, 1.144, 8.409], [9.354, 3.174, 11.638], [4.889, 4.062, 7.541], [9.312, 6.043, 11.354], [2.571, 5.163, 8.242], [4.986, 8.916, 6.013], [1.754, 7.611, 11.43], [1.52, 0.094, 9.351], [10.496, 9.007, 12.651], [0.806, 8.001, 5.521], [0.138, 6.085, 7.186], [6.625, 2.439, 6.39], [5.367, 0.218, 13.536], [6.089, 0.065, 11.049], [5.835, 4.797, 12.37], [0.043, 0.965, 12.759], [8.704, 5.387, 10.026], [3.336, 7.883, 11.415], [2.778, 10.134, 8.406], [0.394, 8.428, 11.179], [1.266, 2.675, 8.296], [3.678, 4.028, 8.607], [6.469, 0.862, 6.91], [4.157, 6.545, 11.746], [3.808, 10.223, 13.574], [8.261, 1.269, 10.274], [7.447, 4.266, 8.17], [7.717, 10.283, 6.854], [4.834, 8.659, 7.619], [3.55, 8.438, 5.326], [7.043, 0.326, 9.763], [1.484, 5.181, 7.016], [7.299, 7.582, 7.604], [1.429, 2.938, 12.002], [7.754, 9.446, 9.34], [8.03, 10.094, 12.786], [5.354, 0.035, 5.985], [3.391, 9.683, 15.034], [2.321, 7.546, 5.948], [8.398, 8.151, 16.884], [5.538, 9.585, 20.22], [3.722, 4.328, 25.623], [6.167, 7.822, 25.67], [7.694, 0.569, 22.08], [6.486, 6.07, 23.858], [7.603, 0.822, 24.138], [0.217, 9.47, 19.89], [3.766, 6.067, 23.662], [9.349, 0.231, 17.608], [8.863, 4.237, 19.779], [9.02, 9.57, 23.661], [7.604, 4.321, 24.144], [8.974, 7.822, 25.619], [3.72, 0.823, 25.613], [2.355, 7.819, 24.14], [6.162, 0.818, 25.663], [1.415, 4.381, 20.112], [2.633, 0.897, 21.948], [0.101, 4.443, 21.761], [9.351, 9.472, 21.528], [5.405, 6.243, 20.097], [8.968, 0.824, 25.615], [2.886, 6.1, 19.918], [1.417, 7.819, 20.195], [10.268, 6.07, 25.247], [5.149, 7.889, 21.93], [2.355, 4.321, 24.144], [5.02, 9.568, 25.242], [6.485, 2.572, 23.856], [1.24, 9.571, 23.86], [4.404, 6.56, 18.343], [2.718, 9.564, 20.139], [6.166, 4.317, 25.674], [10.256, 0.769, 21.671], [9.014, 2.575, 23.662], [5.017, 6.068, 25.25], [2.352, 0.822, 24.143], [3.765, 2.578, 23.664], [9.251, 5.943, 21.366], [7.607, 7.82, 24.144], [3.935, 2.559, 21.575], [1.236, 6.069, 23.853], [1.151, 1.954, 15.79], [8.025, 1.878, 20.007], [7.895, 7.786, 21.965], [9.311, 2.796, 21.42], [8.972, 4.328, 25.62], [3.768, 9.568, 23.658], [1.235, 2.57, 23.853], [5.936, 8.154, 18.294], [7.926, 9.627, 19.993], [2.866, 4.361, 21.904], [7.997, 4.357, 22.086], [1.312, 0.688, 20.239], [0.354, 6.097, 19.825], [10.267, 9.569, 25.249], [3.996, 6.228, 21.599], [0.917, 7.818, 25.67], [0.911, 0.822, 25.672], [5.017, 2.57, 25.249], [5.31, 3.525, 20.446], [0.915, 4.318, 25.67], [6.512, 5.981, 17.513], [3.724, 7.821, 25.612], [4.059, 9.653, 21.577], [10.266, 2.571, 25.247], [6.609, 7.873, 20.389], [2.607, 7.737, 21.943], [2.664, 8.2, 16.093], [6.491, 9.569, 23.85], [9.014, 6.072, 23.662], [6.883, 5.427, 13.805], [5.245, 0.982, 21.63], [6.346, 9.511, 15.894], [7.685, 4.14, 14.529], [7.148, 1.963, 12.589], [6.43, 7.916, 16.489], [9.466, 10.188, 14.828], [8.244, 6.024, 12.592], [5.177, 5.183, 14.784], [4.241, 4.617, 18.056], [9.583, 9.472, 16.503], [0.496, 2.576, 20.216], [7.905, 5.047, 18.398], [3.366, 5.09, 14.639], [4.607, 7.358, 16.294], [2.733, 7.717, 18.028], [9.066, 5.118, 17.172], [2.794, 3.943, 15.821], [5.717, 1.306, 19.038], [6.999, 6.942, 14.904], [2.401, 6.667, 14.858], [3.927, 2.172, 17.319], [6.681, 3.54, 18.138], [2.018, 2.419, 17.192], [10.433, 7.736, 21.676], [3.092, 4.453, 13.093], [6.806, 0.617, 20.412], [0.75, 8.829, 16.556], [4.983, 3.033, 18.661], [1.313, 3.841, 18.059], [8.083, 6.576, 19.623], [3.084, 2.622, 19.77]]}, "structure_after_r2SCAN": {"cell_angstrom": [10.5, 10.5, 31.0], "elements": "Si Si O O Si O O Si O Si Si Si O O O O Si Si O O O O Si O O O O O Si O Si O O O O O Si O Si O Si O O O O O O O O O Si O Si Si Si Si O Si O O O O O Si Si O O O O O O Si O O O O O O Hf O O O O O Hf O O Hf O Hf O O Hf O O O Hf Hf O Hf Hf O O Hf O O O O Hf Hf O Hf Hf Hf O O O O Hf O O O O O O O Hf O Hf Hf O O Hf O O O O Hf Hf Hf O Hf O O W O O O O W O O O O W O W W O O O O O O O O O W O O W O W O O O", "tags": "10011110111001011101001010100101101010011100011111101000111000010011101011221221211222222111112112122221121222212121111222111111212221212121112211111111111111111111111111111111", "positions_angstrom": [[8.052, 2.503, 11.288], [10.06, 7.42, 6.425], [2.42, 7.739, 7.563], [3.789, 8.251, 9.905], [9.742, 10.234, 13.257], [0.614, 3.458, 9.581], [6.167, 5.863, 10.003], [6.4, 3.985, 6.971], [3.836, 8.987, 12.488], [1.682, 1.342, 12.24], [6.745, 0.435, 12.598], [7.18, 6.887, 6.118], [9.618, 8.591, 7.476], [2.885, 0.849, 13.198], [2.889, 2.609, 8.487], [0.6, 9.402, 9.882], [0.409, 3.684, 11.173], [7.349, 4.813, 9.65], [6.654, 5.325, 6.028], [0.317, 5.249, 11.586], [2.307, 5.9, 5.767], [6.117, 7.909, 5.388], [5.05, 5.318, 11.077], [0.992, 3.598, 6.961], [4.163, 4.292, 10.157], [8.722, 7.001, 5.559], [9.719, 7.506, 10.806], [6.251, 1.048, 8.535], [8.091, 9.01, 7.841], [7.054, 3.51, 10.547], [3.432, 8.661, 8.413], [2.03, 0.744, 10.763], [2.162, 0.835, 18.356], [0.709, 1.144, 8.409], [9.455, 3.144, 11.656], [4.889, 4.062, 7.541], [9.421, 6.023, 11.293], [2.571, 5.163, 8.242], [4.986, 8.916, 6.013], [1.821, 7.636, 11.448], [1.54, 0.11, 9.355], [10.553, 9.001, 12.63], [0.806, 8.001, 5.521], [0.138, 6.085, 7.186], [6.625, 2.439, 6.39], [5.497, 0.196, 13.574], [6.198, 0.069, 11.094], [5.927, 4.839, 12.382], [0.182, 0.964, 12.801], [8.795, 5.375, 9.969], [3.406, 7.875, 11.417], [2.778, 10.134, 8.406], [0.457, 8.433, 11.169], [1.266, 2.675, 8.296], [3.678, 4.028, 8.607], [6.469, 0.862, 6.91], [4.184, 6.511, 11.723], [3.948, 10.174, 13.597], [8.311, 1.29, 10.239], [7.447, 4.266, 8.17], [7.717, 10.283, 6.854], [4.834, 8.659, 7.619], [3.55, 8.438, 5.326], [7.079, 0.345, 9.764], [1.484, 5.181, 7.016], [7.299, 7.582, 7.604], [1.554, 2.928, 12.005], [7.769, 9.454, 9.336], [8.161, 10.15, 12.893], [5.354, 0.035, 5.985], [3.623, 9.593, 15.061], [2.321, 7.546, 5.948], [8.873, 8.071, 16.923], [6.167, 9.494, 20.336], [4.391, 4.202, 25.725], [6.836, 7.696, 25.772], [8.341, 0.523, 22.167], [7.156, 5.944, 23.96], [8.273, 0.696, 24.24], [0.836, 9.326, 19.99], [4.435, 5.941, 23.764], [9.767, 0.178, 17.689], [9.448, 4.116, 19.815], [9.69, 9.444, 23.764], [8.273, 4.195, 24.246], [9.644, 7.697, 25.721], [4.39, 0.697, 25.716], [3.024, 7.693, 24.242], [6.831, 0.692, 25.765], [2.008, 4.238, 20.195], [3.278, 0.779, 22.051], [0.703, 4.304, 21.832], [9.987, 9.323, 21.624], [6.006, 6.148, 20.166], [9.637, 0.698, 25.717], [3.497, 5.936, 20.027], [2.049, 7.677, 20.275], [10.938, 5.944, 25.349], [5.785, 7.76, 22.02], [3.024, 4.196, 24.246], [5.689, 9.442, 25.344], [7.155, 2.446, 23.958], [1.91, 9.445, 23.962], [4.959, 6.434, 18.446], [3.346, 9.437, 20.261], [6.835, 4.191, 25.776], [10.892, 0.616, 21.788], [9.683, 2.45, 23.764], [5.686, 5.943, 25.352], [3.021, 0.696, 24.245], [4.434, 2.452, 23.766], [9.869, 5.819, 21.448], [8.276, 7.694, 24.246], [4.545, 2.445, 21.675], [1.905, 5.944, 23.955], [1.732, 1.745, 15.926], [8.653, 1.748, 20.039], [8.526, 7.665, 22.054], [9.912, 2.652, 21.512], [9.642, 4.202, 25.722], [4.437, 9.442, 23.76], [1.904, 2.445, 23.955], [6.483, 8.095, 18.378], [8.548, 9.522, 20.104], [3.494, 4.231, 22.027], [8.622, 4.229, 22.169], [1.927, 0.545, 20.365], [0.958, 5.961, 19.913], [10.936, 9.444, 25.351], [4.624, 6.092, 21.697], [1.586, 7.692, 25.772], [1.58, 0.696, 25.774], [5.686, 2.445, 25.351], [5.892, 3.454, 20.525], [1.584, 4.192, 25.772], [7.046, 5.905, 17.6], [4.393, 7.695, 25.714], [4.693, 9.531, 21.683], [10.935, 2.445, 25.349], [7.222, 7.771, 20.482], [3.254, 7.598, 22.037], [3.078, 8.148, 16.286], [7.16, 9.443, 23.952], [9.683, 5.946, 23.764], [7.07, 5.414, 13.794], [5.888, 0.898, 21.732], [6.831, 9.442, 15.943], [7.86, 4.087, 14.456], [7.237, 1.98, 12.585], [6.888, 7.857, 16.573], [9.767, 10.124, 14.886], [8.364, 5.998, 12.534], [5.398, 5.22, 14.808], [4.798, 4.506, 18.143], [10.002, 9.44, 16.562], [1.096, 2.424, 20.339], [8.476, 4.966, 18.475], [3.597, 5.035, 14.774], [5.053, 7.339, 16.424], [3.208, 7.601, 18.206], [9.616, 5.045, 17.231], [3.212, 3.852, 15.985], [6.298, 1.205, 19.152], [7.331, 6.867, 14.937], [2.68, 6.616, 15.108], [4.511, 2.063, 17.403], [7.246, 3.453, 18.199], [2.589, 2.252, 17.318], [11.066, 7.592, 21.777], [3.198, 4.416, 13.244], [7.43, 0.525, 20.514], [1.181, 8.837, 16.658], [5.568, 2.925, 18.752], [1.835, 3.651, 18.183], [8.686, 6.48, 19.704], [3.687, 2.506, 19.862]]}, "run_times": ["melt and quench of 2 cells with the learned potential PET-MAD, 64 runs (176 atoms): 2,266 to 5,828 s each on 4 vCPUs (AMD EPYC, Intel Xeon).", "r²SCAN relaxation, 126 runs (176 atoms): 113 to 816 s each on 16 vCPUs (AMD EPYC, Intel Xeon).", "HSE06 single point, 4 runs (176 atoms): 574 to 992 s each on 16 vCPUs (AMD EPYC, Intel Xeon).", "r²SCAN relaxation (176 atoms): 554 s on 16 vCPUs (AMD EPYC)."]}